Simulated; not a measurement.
{"formula": "CaGeIrO5", "space_group": "C2/c", "property": "a calculation that gave no result", "of": {"calculation": "the phonons' Boltzmann equation", "settings": {"functional": "r2SCAN", "temperature": 300, "grain": 100}}, "method": {"name": "the phonons' Boltzmann equation, for the crystal as relaxed in r²SCAN", "program": "dft"}, "notes": ["The remaining notes are on the crystal's structure and ground state.", "The ground state's two gaps alone don't show whether spin–orbit coupling has inverted the bands.", "With spin–orbit coupling a gap in r²SCAN is usually too narrow, unless the bands are inverted, so it needn't be nearer the real one than the gap without.", "r²SCAN can choose the wrong magnetic order, or give one to a crystal that really has none."], "caution": "The crystal's structure or ground state is in some doubt; see the notes after the results.", "structure": {"cell": {"a": 6.693, "b": 9.03, "c": 7.065, "beta": 114.79}, "sites": [["Ca", "4e", 0, 0.3369, 0.25], ["Ge", "4e", 0, 0.6877, 0.25], ["Ir", "4a", 0, 0, 0], ["O", "4e", 0, 0.0818, 0.25], ["O", "8f", 0.115, 0.2093, 0.6105], ["O", "8f", 0.1845, 0.438, 0.9307]], "relaxed_in": "r²SCAN", "starting_structure": "a calculated one from the Alexandria database"}, "ground_state": {"method": "r²SCAN", "program": "dft", "energy_above_hull_meV_per_atom": 50, "magnetic_order": "antiferromagnetic"}, "notes_on_the_results": {"notes": ["The conductivity isn't settled, since in 2 of the first 2 pairs of displaced supercells the electrons settled with other magnetic moments than the crystal's at rest.", "The remaining notes are on the crystal's structure and ground state.", "In r²SCAN, a gap as narrow as this crystal's is often half the real one, or less.", "Spin–orbit coupling takes the ground state's largest spin moment from 0.21 to 0.11 μB."]}, "run_times": {"this_calculation": ["Drawing of randomly displaced supercells: 3 s on 4 vCPUs (Intel Xeon).", "r²SCAN single point, 4 runs (spin-polarised): from 66 s (48 atoms, 36 k-points) to 3.1 min (80 atoms, 20 k-points) on 16 vCPUs (Intel Xeon), summing to 8.3 min.", "Together these used 2.2 vCPU-hours."]}}